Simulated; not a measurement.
{"formula": "NaTlMnBr6", "space_group": "P312", "property": "effective masses", "method": {"name": "r²SCAN+U+rVV10 without spin–orbit coupling or phonons, as the bare bands' conductivity masses, averaged over each edge's carriers at 300 K", "program": "The DFT code and BoltzTraP2 26.3.1", "known_error": "We have no test on magnets, whose masses depend strongly on the functional and the U."}, "notes": ["A carrier's mass is the harmonic mean over directions.", "The distance to the next band is the least at one k-point, among the states within 0.1 eV of the edge.", "The masses are averaged over magnetic domains.", "The moments are held in their order, which a real crystal may have lost at 300 K. Another order, even of nearly the same energy, can halve or double a heavy mass.", "These masses can depend strongly on the U, and with the same U two codes differed by a quarter in one of our tests. Real carriers in such a crystal may hop as small polarons, which are left out.", "The remaining notes are on the crystal's structure and ground state.", "In our tests on five chlorides and bromides, the gap in r²SCAN with a U was up to 1.5 eV too narrow.", "r²SCAN+U+rVV10 can choose the wrong magnetic order, or give one to a crystal that really has none."], "caution": "Some of these results are doubtful; see the notes after them.", "structure": {"cell": {"a": 6.882, "c": 6.198}, "sites": [["Na", "1a", 0, 0, 0], ["Tl", "1d", "1/3", "2/3", 0.5], ["Mn", "1e", "2/3", "1/3", 0], ["Br", "6l", 0.3501, 0.0138, 0.7468]], "relaxed_in": "r²SCAN+U+rVV10 (U = 1.7 eV on Mn)", "starting_structure": "a calculated one from the Alexandria database"}, "values": {"electron_mass_mₑ": 0.28, "electron_masses_by_direction_mₑ": {"in the ab plane": 0.29, "along c": 0.25}, "electron_density_of_states_mass_mₑ": 0.26, "effective_density_of_conduction_states_at_300_K_per_cm3": 3.4e+18, "distance_to_the_next_conduction_band_of_its_spin_eV": 0.59, "hole_mass_mₑ": 1.3, "hole_masses_by_direction_mₑ": {"in the ab plane": 1.5, "along c": 1.1}, "hole_density_of_states_mass_mₑ": 2.6, "effective_density_of_valence_states_at_300_K_per_cm3": 1e+20, "distance_to_the_next_valence_band_of_its_spin_eV": 0.07}, "ground_state": {"method": "r²SCAN+U+rVV10", "program": "dft", "energy_above_hull_meV_per_atom": 68, "magnetic_order": "antiferromagnetic"}, "notes_on_the_results": {"notes": ["The gap of these bands, 0.61 eV, is well under HSE06's, 1.13, but HSE06 can overstate the gaps of such compounds, so either may be the nearer.", "The magnetic cell is twice as large as the crystal's primitive cell. That folds the bands, so the next band can be the same one, brought from another wavevector."]}, "run_times": {"this_property": ["r²SCAN+U+rVV10 single point with band energies, 6 runs (18 atoms, 96 k-points, spin-polarised): from 22 s (bands at 33 k-points) to 5.0 min (bands at 256 k-points) on 16 vCPUs, summing to 13 min.", "BoltzTraP2, band interpolation and Boltzmann transport (18 atoms, 20 bands, 586 irreducible k-points): 19 s on 4 vCPUs (Intel Xeon).", "Together these used 3.5 vCPU-hours."]}}